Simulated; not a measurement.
{"formula": "V6MoGe", "space_group": "Cmmm", "property": "Bader charges", "method": {"name": "r²SCAN, with Bader's analysis of the density", "program": "our DFT code", "known_error": "In our tests on over 100 crystals, our DFT code's and VASP's mean charges of an element differed by 0.01 e in the median, and by about 0.3 e at most, in perchlorates, where our DFT code's match a calculation with all the electrons."}, "notes": ["Sites are numbered by element in the order of the structure's list, and are given only where an element's atoms differ by 0.05 e or more.", "A Bader charge is not an oxidation state: in a salt it's usually smaller, and in an alloy it also counts how the atoms share the space.", "Our own script averages the atoms' charges, and gives any maximum of the density on a bond between two like atoms of a non-metal or metalloid to those atoms.", "Electrons between the atoms, as in an electride, count as an atom's unless the density has a maximum there."], "structure": {"cell": {"a": 6.005, "b": 8.522, "c": 4.234}, "sites": [["V", "4e", 0.25, 0.25, 0], ["V", "4h", 0.2357, 0, 0.5], ["V", "4j", 0, 0.2615, 0.5], ["Mo", "2a", 0, 0, 0], ["Ge", "2b", 0.5, 0, 0]], "relaxed_in": "r²SCAN", "starting_structure": "a calculated one from the Alexandria database"}, "values": {"mean_charges_e": {"V": 0.37, "Mo": -0.94, "Ge": -1.25}, "charges_of_unlike_sites_e": {"V1": 0.41, "V2": 0.42, "V3": 0.26}, "mean_basin_volumes_Å3": {"V": 12.0, "Mo": 18.3, "Ge": 18.1}}, "ground_state": {"method": "r²SCAN", "program": "our DFT code", "energy_above_hull_meV_per_atom": 41, "magnetic_order": "none"}, "run_times": {"this_property": ["Our DFT code, r²SCAN single point with Bader charges (8 atoms, 768 k-points): 38 s on 4 vCPUs (AMD EPYC)."]}}